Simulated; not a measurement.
{"formula": "V4Co5", "space_group": "I4/mmm", "property": "orbital make-up of the electronic states", "method": {"name": "r²SCAN, with Löwdin's projections of the states", "program": "our DFT code", "known_error": "In our tests on 61 crystals, our DFT code and VASP agreed within 0.05 eV on a centre and 1 point on a share nine times in ten, but another choice of orbitals often changes a share by 10 to 60% of itself, and typically moves a centre by 0.1 eV, or by 0.3 for an early metal's d and 0.7 for a metal's p."}, "notes": ["Our DFT code projects the states on free atoms' orbitals, made orthogonal by Löwdin's method, and our own script averages over energy, so counts and shares are approximate.", "A shell's centre is the mean energy of the middle 80% of its filled states, over all its element's atoms, and its marks are the means around their 10% and 90% points. Its count includes its share of the bonds, so a formally empty shell has one too.", "Energies are from the Fermi level, and states are counted down to −12 eV, or −17 for V 3d. A shell may have gaps between its marks, so its centre is a mean and needn't be a level. Weight in a distant band can pull a mark far out, and the centre too.", "Densities of states are of both spins, and are converged to about 5%, except beside narrow peaks and in dips. Those at the Fermi level are averaged over about 0.1 eV, so beside a steep edge they take in its tail.", "The rest of the states lies in shells that aren't named, such as most elements' outer s, or in no orbital, as between the atoms. Most metals' empty p shells aren't projected on, so their neighbours' counts and shares take in part of that weight.", "The remaining notes are on the crystal's structure and ground state.", "r²SCAN puts the magnetic metals Cr, Fe and Co too low in energy beside many of their compounds, so one that has been made can seem unstable, most of all where that element is among its competing phases.", "r²SCAN can give a metal moments that are too large, or that the real one lacks, and can choose the wrong order."], "values": {"filled_shells": {"V 3d": {"electrons_per_atom": 4.0, "centre_eV": -2.23, "lower_mark_eV": -4.4, "upper_mark_eV": -0.6}, "Co 3d": {"electrons_per_atom": 7.8, "centre_eV": -2.57, "lower_mark_eV": -4.3, "upper_mark_eV": -0.9}}, "states_at_the_fermi_level_per_eV_per_atom": 0.74, "mean_states_per_eV_per_atom_in_ranges_from_the_fermi_level": {"−1.5 to 0 eV": 1.14, "−0.3 to 0 eV": 0.86, "0 to 0.3 eV": 0.95, "0 to 1.5 eV": 1.33}, "shares_at_the_fermi_level_percent": {"V 3d": 52, "Co 3d": 40, "the rest": 8}, "states_at_the_fermi_level_per_eV_per_atom_of_its_element": {"V 3d": 0.87, "Co 3d": 0.53}}, "structure": {"cell": {"a": 7.528, "c": 3.691}, "sites": [["V", "8i", 0.3154, 0, 0], ["Co", "2a", 0, 0, 0], ["Co", "8h", 0.338, 0.338, 0]], "relaxed_in": "r²SCAN", "starting_structure": "a calculated one from the Open Quantum Materials Database"}, "ground_state": {"method": "r²SCAN", "program": "our DFT code", "energy_above_hull_meV_per_atom": 117, "magnetic_order": "antiferromagnetic"}, "notes_on_the_results": {"notes": ["Within 1.5 eV of the Fermi level the density of states, per eV and atom and averaged over about 0.1 eV, is highest (2.32) at the lower end of that range. Within 1.5 eV of the Fermi level it is lowest (0.57) at −0.45 eV."]}, "run_times": {"this_property": ["Our DFT code, r²SCAN single point with density of states (18 atoms, 250 k-points, 1,458-point k-mesh for the density of states, spin-polarised): 1.8 min on 16 vCPUs (AMD EPYC)."]}}